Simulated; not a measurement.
{"formula": "TaRu3", "space_group": "Pm-3m", "property": "Mössbauer parameters", "of": {"nucleus": "99Ru"}, "method": {"name": "r²SCAN", "program": "dft", "known_error": "In our tests its isomer shifts missed 11 measured ones by 0.06 mm/s on average, of a range of 1.9."}, "notes": ["The parameters are for atoms at rest. Velocities are for the γ ray of 89.4 keV. The coupling is eQVzz, for the excited level's tabulated quadrupole moment Q of +231 mb (Stone, IAEA, INDC(NDS)-0833, 2021).", "The isomer shift is against Ru metal, from the density at the nucleus by a straight line that is fitted to the measured shifts of 11 sites. Four of those are complex ions, which we calculated in salts of our own choice. We haven't compared this nucleus's calculated couplings with measured ones.", "Spin–orbit coupling is left out, which can move the gradients at and beside Ta. In our tests it moved some heavy elements' by next to nothing, and Bi's in Bi₂Se₃ by over half."], "structure": {"cell": {"a": 3.872}, "sites": [["Ta", "1a", 0, 0, 0], ["Ru", "3c", 0, 0.5, 0.5]], "relaxed_in": "r²SCAN", "starting_structure": "a calculated one from the Materials Project"}, "values": {"sites": {"Ru": {"isomer_shift_mm_per_s": 0.04, "quadrupole_coupling_mm_per_s": -0.01, "Vzz_1e21_V_per_m2": -0.165, "asymmetry": 0, "Vzz_axis": "along ⟨100⟩"}}}, "ground_state": {"method": "r²SCAN", "program": "dft", "energy_above_hull_meV_per_atom": 65, "magnetic_order": "none"}, "notes_on_the_results": {"notes": ["By Löwdin's projections, Ru's d orbitals hold 7.27 electrons, and dxy + dx²−y² − (dxz + dyz)/2 − dz² is +0.13, with z along the axis of Vzz. These counts move charge from anions to cations, so they compare only between sites with like neighbours, and to about 0.03 electron. A positive imbalance makes Vzz more positive, but uneven p orbitals, which aren't counted, often outweigh it."]}, "run_times": {"this_property": ["r²SCAN single point with electric field gradients, 2 runs (4 atoms): 9 s (6,912 k-points) and 20 s (19,652 k-points) on 4 vCPUs (AMD EPYC).", "r²SCAN single point (4 atoms, 3,456 k-points): 7 s on 4 vCPUs (AMD EPYC).", "Together these used 2.4 vCPU-minutes."]}}